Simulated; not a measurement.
{"formula": "Y2PdSe", "space_group": "Cmcm", "property": "Bader charges", "method": {"name": "r²SCAN, with Bader's analysis of the density", "program": "our DFT code", "known_error": "In our tests on over 100 crystals, our DFT code's and VASP's mean charges of an element differed by 0.01 e in the median, and by about 0.3 e at most, in perchlorates, where our DFT code's match a calculation with all the electrons."}, "notes": ["A Bader charge is not an oxidation state: in a salt it's usually smaller, and in an alloy it also counts how the atoms share the space.", "Our own script averages the atoms' charges, and gives any maximum of the density on a bond between two like atoms of a non-metal or metalloid to those atoms.", "Electrons between the atoms, as in an electride, count as an atom's unless the density has a maximum there."], "structure": {"cell": {"a": 3.878, "b": 22.729, "c": 4.244}, "sites": [["Y", "4c", 0, 0.0636, 0.25], ["Y", "4c", 0, 0.3204, 0.25], ["Pd", "4c", 0, 0.4558, 0.25], ["Se", "4c", 0, 0.1926, 0.25]], "relaxed_in": "r²SCAN", "starting_structure": "a calculated one from the Alexandria database"}, "values": {"mean_charges_e": {"Y": 1.7, "Pd": -1.8, "Se": -1.6}, "mean_basin_volumes_Å3": {"Y": 16.2, "Pd": 29.9, "Se": 31.1}}, "ground_state": {"method": "r²SCAN", "program": "our DFT code", "energy_above_hull_meV_per_atom": 15, "magnetic_order": "none"}, "run_times": {"this_property": ["Our DFT code, r²SCAN single point with Bader charges (8 atoms, 560 k-points): 39 s on 4 vCPUs (AMD EPYC)."]}}